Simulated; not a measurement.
{"formula": "Y2Fe2RhIr2B4", "space_group": "Fmmm", "property": "plasma frequency and Fermi velocity", "method": {"name": "r²SCAN", "program": "The DFT code and BoltzTraP2 26.3.1", "known_error": "In our tests on 28 metals, its plasma frequencies missed the measured ones by 13% in the median and were mostly too high, most of all in the magnets Fe and FeSn, at 1.7 and 2.6 times the measured."}, "notes": ["BoltzTraP2 interpolated the bands from 2294 irreducible k-points. The sums over the Fermi surface are at 300 K, without spin–orbit coupling. The plasma frequency is Drude's, unscreened. All electrons are taken to have one mean free path λ, which isn't calculated. Correlations that make electrons heavier are left out.", "These are the figures of the magnetic order that is given, and can change much with that order.", "The remaining notes are on the crystal's structure and ground state.", "r²SCAN puts the magnetic metals Cr, Fe and Co too low in energy beside many of their compounds, so one that has been made can seem unstable, most of all where that element is among its competing phases.", "r²SCAN can give a metal moments that are too large, or that the real one lacks, and can choose the wrong order."], "caution": "The crystal's structure or ground state is in some doubt; see the notes after the results.", "values": {"plasma_frequency_eV": 2.12, "rms_fermi_velocity_1e5_m_per_s": 2.52, "resistivity_times_mean_free_path_1e-16_ohm_m2": 30.9, "lowest_plasma_frequency_eV": 2.05, "highest_plasma_frequency_eV": 2.21, "resistivity_times_mean_free_path_along_best_axis_1e-16_ohm_m2": 26.3, "resistivity_times_mean_free_path_along_worst_axis_1e-16_ohm_m2": 34.0}, "structure": {"cell": {"a": 5.334, "b": 9.79, "c": 11.299}, "sites": [["Y", "8i", 0, 0, 0.3566], ["Fe", "8e", 0.25, 0.25, 0], ["Rh", "4a", 0, 0, 0], ["Ir", "8f", 0.25, 0.25, 0.25], ["B", "16m", 0, 0.1617, 0.1273]], "relaxed_in": "r²SCAN", "starting_structure": "a calculated one from the Open Quantum Materials Database"}, "ground_state": {"method": "r²SCAN", "program": "dft", "energy_above_hull_meV_per_atom": 65, "magnetic_order": "antiferromagnetic", "kind_of_order_is_decided_in_this_method": false}, "notes_on_the_results": {"notes": ["The plasma frequency is 2.21 eV along c, 2.09 along a and 2.05 along b, with a root mean square of 2.12. On their own k-mesh, these sums have 0.36 states per eV and atom at the Fermi level.", "The resistivity times λ is 26.3 × 10⁻¹⁶ Ω m² along c, 33.9 along a and 34.0 along b, with a harmonic mean of 30.9.", "The remaining notes are on the crystal's structure and ground state.", "The magnetic order is undecided, since the lowest states are too close to rank with confidence."]}, "run_times": {"this_property": ["r²SCAN single point with band energies, 15 runs (22 atoms, 384 k-points, spin-polarised): from 38 s (bands at 56 k-points) to 3.6 min (bands at 320 k-points) on 16 vCPUs, summing to 33 min.", "BoltzTraP2, band interpolation and Boltzmann transport, 5 runs (22 atoms, 18 bands): from 4 s (333 irreducible k-points) to 31 s (2,294 irreducible k-points) on 4 vCPUs (Intel Xeon), summing to 53 s.", "Together these used 8.9 vCPU-hours."]}}